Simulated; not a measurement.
{"formula": "Ag8SiSe6", "space_group": "Pmn2_1", "property": "spin–orbit splittings at the band edges", "method": {"name": "r²SCAN with spin–orbit coupling", "program": "dft", "known_error": "In our tests on 11 semiconductors with no atom heavier than tellurium, r²SCAN's split-off energies were typically 5% under the measured ones (in Carrier and Wei, arXiv:cond-mat/0403409), while its gaps are usually too narrow, and its spin splittings have had only one test against measurement (Sakano et al., arXiv:1205.3005)."}, "notes": ["The bands, and so the gap, were made self-consistent with spin–orbit coupling, with no atom moved.", "Coordinates of k are in the reciprocal axes of the conventional cell.", "The remaining notes are on the crystal's structure and ground state.", "r²SCAN puts Cu's and Ag's filled d levels too high, so such a compound's gap is typically 0.6 to 1.1 eV too narrow, and can close."], "caution": "Some of these results are doubtful; see the notes after them.", "values": {"r²SCAN_gap_without_the_coupling_eV": 0.5, "r²SCAN_gap_with_the_coupling_eV": 0.46, "valence_top_at": "near k = (0.12, 0.1, 0)", "conduction_bottom_at": "Γ", "valence_spin_splitting_meV": 67, "conduction_spin_splitting_meV": 0, "conduction_spin_splitting_coefficient_α_eV_Å": 0.2}, "measured": ["Measured on Ag8SiSe6 (β''): optical gap 0.97 eV (295 K, absorption edge)."], "structure": {"cell": {"a": 7.924, "b": 7.727, "c": 10.828}, "sites": [["Ag", "2a", 0, 0.1207, 0], ["Ag", "2a", 0, 0.2225, 0.4354], ["Ag", "4b", 0.1963, 0.038, 0.2252], ["Ag", "4b", 0.1987, 0.6489, 0.1122], ["Ag", "4b", 0.2089, 0.6039, 0.8211], ["Si", "2a", 0, 0.7505, 0.4758], ["Se", "2a", 0, 0.3189, 0.2002], ["Se", "2a", 0, 0.5115, 0.6021], ["Se", "2a", 0, 0.7884, 0.953], ["Se", "2a", 0, 0.9841, 0.6038], ["Se", "4b", 0.2399, 0.7505, 0.3586]], "relaxed_in": "r²SCAN", "starting_structure": "a calculated one from the Alexandria database"}, "ground_state": {"method": "r²SCAN", "program": "dft", "energy_above_hull_meV_per_atom": 0, "magnetic_order": "none"}, "notes_on_the_results": {"notes": ["r²SCAN's gap with the coupling, 0.46 eV, is well under HSE06's with spin–orbit coupling, 0.93, which can make the spin splittings many times too large.", "Without the coupling, neither edge is a threefold level that lies clear of the other bands, so no split-off energy is given.", "Spins at the valence edge: the band's two branches lie 67 meV apart. The edge lies 0.130 Å⁻¹ from Γ, where time reversal makes them meet, and 62 meV higher than the band there. At Γ another level lies only 38 meV away, so no one linear coefficient describes it. In the directions that were tried, a step of 0.004 Å⁻¹ parts the two levels nearest the gap as an α of up to 1.83 eV Å would, which doesn't count.", "Spins at the conduction edge: the band's two branches lie within 1 meV of each other. Near Γ they part by 2αk, with a linear coefficient α of 0.20 eV Å along [0 1 0], 0.10 along [1 0 0], and next to nothing at right angles to both. The spins circle round the point at right angles to k, in Rashba's pattern. Their component along any one axis makes up at most 79% of their squared length, with each direction of k weighted by its splitting squared. Rashba's pattern makes up 91% of the spins' squared length, with the same weights."]}, "run_times": {"this_property": ["r²SCAN+SOC single point with band energies (30 atoms, 24 k-points, with a search for the band edges over many further k-points): 5.2 min on 16 vCPUs (AMD EPYC)."]}}